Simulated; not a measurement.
{"formula": "ZrS3", "space_group": "P2_1/m", "property": "the phonon spectrum, its stability, and the vibrational entropy and zero-point energy", "method": {"name": "harmonic phonons, starting from the crystal as relaxed in r²SCAN+rVV10", "program": "dft", "settings": {"functional": "r2SCAN"}, "run_in": "r²SCAN+rVV10", "as_run": ["Harmonic phonons with r²SCAN+rVV10, by frozen waves at 8 distinct wavevectors, interpolated by phonopy from a superlattice that is at least 7 Å across. The LO–TO splitting is from Born charges and ε∞ found by perturbation theory with r²SCAN."], "by_quantity": ["standard entropy: r²SCAN+rVV10, harmonic, at 298 K", "heat capacity: r²SCAN+rVV10, harmonic, at constant volume, at 298 K", "highest phonon at Γ without LO–TO splitting: r²SCAN+rVV10, harmonic"], "in_general": "Force constants come from frozen waves, after relaxing the crystal again if the functional is another, and the LO–TO splitting from Born charges. Anharmonicity is left out, so a structure that heat keeps stable can have imaginary modes. Soft modes depend strongly on the cell, and therefore on the functional. Nine in ten simple crystals' entropies lie within 6% of measured ones (76 tests; CRC Handbook; Robie and Hemingway, 1995). The DFT code gives the forces and Born charges. Our own scripts find the force constants and frequencies at the calculated wavevectors. phonopy interpolates between them, and the scripts sum over its modes."}, "notes": ["Harmonic phonons with r²SCAN+rVV10, by frozen waves at 8 distinct wavevectors, interpolated by phonopy from a superlattice that is at least 7 Å across. The LO–TO splitting is from Born charges and ε∞ found by perturbation theory with r²SCAN.", "Dispersion: every mode's frequency in cm⁻¹ along three lines from Γ, in the reciprocal axes of the conventional cell, up to the wave that doubles the primitive cell. A point with * is interpolated. At ζ = 0 the modes have the field of a long wave along that line. On a superlattice under 10 Å across, a low mode with * can be off by half or more, as one was in HfVGe."], "structure": {"cell": {"a": 5.147, "b": 3.637, "c": 9.014, "beta": 97.38}, "sites": [["Zr", "2e", 0.2153, 0.25, 0.3453], ["S", "2e", 0.0274, 0.25, 0.8285], ["S", "2e", 0.626, 0.25, 0.8317], ["S", "2e", 0.7375, 0.25, 0.4456]], "relaxed_in": "r²SCAN+rVV10", "starting_structure": "a calculated one from the Materials Project"}, "values": {"has_no_imaginary_phonon_by_r²SCAN+rVV10": true, "lowest_optical_phonon_at_Γ_(negative_if_imaginary)_by_r²SCAN+rVV10_in_cm⁻¹": 83, "highest_phonon_at_Γ_without_the_LO_shift_by_r²SCAN+rVV10_in_cm⁻¹": 538, "lowest_phonon_among_the_waves_that_double_the_cell_(negative_if_imaginary)_by_r²SCAN+rVV10_in_cm⁻¹": 21, "most_imaginary_phonon_(negative_or_0_if_there_is_none)_by_r²SCAN+rVV10_in_cm⁻¹": 0, "top_of_the_phonon_spectrum_by_r²SCAN+rVV10_in_cm⁻¹": 544, "mean_phonon_frequency_by_r²SCAN+rVV10_in_cm⁻¹": 240, "ratio_of_the_lowest_phonon_gap's_upper_edge_to_its_lower_(1_if_there_is_no_gap)_by_r²SCAN+rVV10": 1.46, "zero-point_energy_by_r²SCAN+rVV10_in_meV_per_atom": 44.7, "vibrational_entropy_at_298_K_by_r²SCAN+rVV10_in_J/(K·mol_of_atoms)": 26.2, "harmonic_heat_capacity_at_298_K_by_r²SCAN+rVV10_in_J/(K·mol_of_atoms)": 22.0}, "notes_on_the_results": {"notes": ["Stability: no mode is imaginary at the wavevectors that were calculated, and the interpolation finds none between them, though it can miss a weak instability to a uniform strain.", "At Γ the optical modes are at 83, 97, 99, 120, 137, 143, 150, 218, 234, 236, 238, 243, 273, 276, 284, 298, 318, 323, 349, 534 and 538 cm⁻¹. That is without the field of a longitudinal wave, which raises no mode above the highest. The whole spectrum's top is 544 cm⁻¹.", "On the zone's boundary, where a wave doubles the cell, the lowest mode at each point is 21 cm⁻¹ at q = (0, 0, 1/2), 72 cm⁻¹ at q = (1/2, 0, 0), 73 cm⁻¹ at q = (1/2, 0, 1/2), 85 cm⁻¹ at q = (0, 1/2, 0), 85 cm⁻¹ at q = (0, 1/2, 1/2), 116 cm⁻¹ at q = (1/2, 1/2, 1/2) and 116 cm⁻¹ at q = (1/2, 1/2, 0). The softest has 51% of its kinetic energy on Zr and 49% on S, and moves the atoms mostly along a. Here q is in the reciprocal axes of the conventional cell.", "Branches, with each element's share of their kinetic energy: 22 from 0 to 361 cm⁻¹ (73% S, 27% Zr); 2 from 527 to 544 cm⁻¹ (99% S). The gap between them is 166 cm⁻¹ wide, and the frequency of its upper edge is 1.46 times that of its lower edge.", "The mean frequency is 240 cm⁻¹. By element it is 191 for Zr and 257 for S. At 298 K the root-mean-square displacement along one axis, averaged over all directions, is 0.079 Å for Zr and 0.096 Å for S. The displacements are rough, since they rest on long waves that slide layers, chains or molecules past one another.", "The zero-point energy is 44.7 meV per atom, and the vibrational free energy, with it, is 6 meV per atom at 298 K, −103 at 600 K and −307 at 1000 K. At 298 K the entropy is 26.2 and the heat capacity at constant volume 22.0 J/(K·mol of atoms), which is 88% of 3R. These leave out anharmonicity and thermal expansion.", "Along (ζ, 0, 0), ζ = 0: 0 (×3), 83, 97, 100, 120, 137, 143, 150, 218, 234, 238, 243, 243, 273, 276, 284, 318, 323, 325, 349, 534, 538; ζ = 1/8*: 18, 22, 44, 94, 95, 106, 125, 141, 146, 148, 219, 233, 238, 242, 245, 272, 280, 283, 318, 318, 325, 350, 535, 538; ζ = 1/4*: 41, 43, 79, 90, 114, 121, 135, 145, 149, 152, 219, 230, 237, 241, 249, 272, 281, 288, 307, 319, 326, 348, 537, 541; ζ = 3/8*: 61, 64, 84, 94, 131, 133, 144, 150, 157, 158, 221, 227, 237, 239, 255, 270, 279, 286, 306, 318, 330, 343, 539, 543; ζ = 1/2: 72, 77, 80, 90, 137, 137, 148, 153, 160, 161, 223, 223, 237, 237, 263, 265, 276, 282, 312, 314, 335, 337, 540, 544.", "Along (0, ζ, 0), ζ = 0: 0 (×3), 83, 97, 99, 120, 137, 143, 150, 218, 234, 236, 238, 273, 276, 284, 298, 318, 323, 329, 349, 534, 538; ζ = 1/8*: 27, 33, 81, 82, 97, 113, 121, 145, 161, 163, 227, 236, 241, 249, 269, 277, 279, 295, 311, 322, 333, 343, 532, 536; ζ = 1/4*: 62, 67, 84, 95, 113, 130, 153, 158, 193, 200, 241, 242, 250, 256, 263, 266, 281, 288, 302, 318, 330, 334, 530, 532; ζ = 3/8*: 84, 86, 96, 104, 121, 122, 175, 185, 218, 228, 241, 248, 250, 256, 263, 268, 285, 290, 295, 311, 322, 328, 528, 529; ζ = 1/2: 85 (×2), 112 (×2), 122 (×2), 183 (×2), 228 (×2), 244 (×2), 256 (×2), 269 (×2), 290 (×2), 301 (×2), 321 (×2), 527 (×2).", "Along (0, 0, ζ), ζ = 0: 0 (×3), 83, 97, 99, 120, 137, 143, 150, 218, 234, 236, 238, 243, 273, 279, 284, 298, 318, 323, 361, 537, 538; ζ = 1/8*: 8, 11, 17, 82, 96, 101, 119, 137, 143, 148, 219, 234, 236, 238, 243, 273, 279, 284, 298, 318, 323, 361, 537, 538; ζ = 1/4*: 15, 20, 32, 79, 95, 103, 119, 137, 142, 144, 219, 234, 237, 237, 243, 273, 280, 284, 299, 317, 323, 361, 537, 538; ζ = 3/8*: 20, 27, 43, 76, 93, 106, 117, 138, 140, 142, 220, 234, 236, 237, 243, 272, 280, 285, 299, 317, 323, 361, 537, 538; ζ = 1/2: 21, 29, 48, 75, 92, 108, 117, 138, 138, 141, 220, 234, 236, 237, 243, 272, 280, 285, 299, 317, 323, 361, 537, 538."]}, "run_times": {"this_calculation": ["r²SCAN+rVV10 single point, 17 runs (8 atoms, 144 k-points): 12 to 21 s each on 4 vCPUs, summing to 4.8 min.", "r²SCAN+rVV10 single point, 48 runs (16 atoms, 72 k-points): 6 to 39 s each on 16 vCPUs, summing to 8.1 min.", "r²SCAN DFPT permittivity and Born charges with their ground state (8 atoms, 96 k-points, 96-point k-mesh for the density and further k-points of its own for the field's response): 12 s on 16 vCPUs (AMD EPYC).", "phonopy, phonon spectrum and thermal properties from given force constants (8 atoms): 2 s on 4 vCPUs (AMD EPYC).", "phonopy, phonon dispersion from given force constants (8 atoms): 2 s on 4 vCPUs (AMD EPYC).", "Together these used 2.5 vCPU-hours."]}}